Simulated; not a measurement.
{"formula": "Cu2Co3Mn3O16", "space_group": "Cm", "property": "altermagnetism and spin splitting", "method": {"name": "r²SCAN+U (U = 3 eV on Cu, 2.3 eV on Co and 1.7 eV on Mn)", "program": "dft", "known_error": "Its classing of a given order agreed with a second analysis for all 137 antiferromagnets in our tests, so it is as sure as the calculated order and structure."}, "notes": ["The remaining notes are on the crystal's structure and ground state.", "In our tests on ten oxides and oxychlorides of divalent Cu, the gap in r²SCAN with a U missed measured ones by 0.4 eV on average, and was from 1.0 too narrow to 0.4 too wide.", "r²SCAN+U can choose the wrong magnetic order, or give one to a crystal that really has none.", "Where Cu is beyond divalent, the gap and the moments can be false: r²SCAN with a U gave both to LaCuO₃, whose films are paramagnetic metals (Wang et al., arXiv:2504.07369, 2025)."], "values": {"is_altermagnet": false, "largest_spin_moment_within_a_sphere_μB": 2.62}, "structure": {"cell": {"a": 9.749, "b": 5.607, "c": 8.873, "beta": 93.09}, "sites": [["Cu", "2a", 0, 0, 0], ["Cu", "2a", 0.3304, 0, 0.5026], ["Co", "2a", 0.4914, 0, 0.7796], ["Co", "4b", 0.0982, 0.2469, 0.2716], ["Mn", "2a", 0.8489, 0, 0.2737], ["Mn", "4b", 0.2398, 0.249, 0.7762], ["O", "2a", 0.0198, 0, 0.3813], ["O", "2a", 0.1552, 0, 0.1517], ["O", "2a", 0.1674, 0, 0.6549], ["O", "2a", 0.3279, 0, 0.886], ["O", "2a", 0.5216, 0, 0.3718], ["O", "2a", 0.6517, 0, 0.6673], ["O", "2a", 0.6769, 0, 0.1646], ["O", "2a", 0.8274, 0, 0.8799], ["O", "4b", 0.0786, 0.2593, 0.8809], ["O", "4b", 0.2599, 0.2535, 0.3808], ["O", "4b", 0.3954, 0.2166, 0.6502], ["O", "4b", 0.4354, 0.2731, 0.1532]], "relaxed_in": "r²SCAN+U (U = 3 eV on Cu, 2.3 eV on Co and 1.7 eV on Mn)", "starting_structure": "a calculated one from the Materials Project"}, "ground_state": {"method": "r²SCAN+U", "program": "dft", "energy_above_hull_meV_per_atom": 207, "magnetic_order": "antiferromagnetic"}, "notes_on_the_results": {"notes": ["In the calculated order, spins are parallel out to 2.77 Å, and opposed in all of the Co1–Mn2 pairs at 2.80 Å and in none of the Mn2–Mn2 pairs at 2.81 Å. An element's sites are numbered as they come in the structure. The real crystal's pattern can be another.", "It isn't an altermagnet, since a translation takes one spin's atoms to the other's, which makes the two spins' bands the same at every k-point. None of the orders that were searched is one.", "The remaining notes are on the crystal's structure and ground state.", "One compound that might be among its lowest competing phases, Cu₂Co₃MnO₈ (structure by analogy, space group P4_332, with 56 atoms in its primitive cell), went uncalculated, so the energy above the hull may be too low."]}}